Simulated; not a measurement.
{"formula": "YCu3Zn2", "space_group": "Cmmm", "property": "electric field gradients and quadrupole couplings", "method": {"name": "r²SCAN", "program": "dft", "known_error": "In our tests on 74 crystals, 83 quadrupole couplings of various elements lay typically 10% from the measured ones, and within 25% four times in five, though small ones can be far off."}, "notes": ["The gradients are for atoms at rest. Vzz is the tensor's principal value of largest size. A coupling is the size of eQVzz/h, for the isotope's tabulated quadrupole moment Q (Stone, IAEA, INDC(NDS)-0833, 2021). A site's number counts its element's sites in the structure's order."], "caution": "Some of these results are doubtful; see the notes after them.", "values": {"sites": {"Y": {"Vzz_1e21_V_per_m2": 4.57, "asymmetry": 0.23}, "Cu1": {"Vzz_1e21_V_per_m2": 3.45, "asymmetry": 0.79, "Vzz_axis": "along a", "isotope": "63Cu", "quadrupole_coupling_size_MHz": 18.4, "highest_NQR_line_MHz": 10.1}, "Cu2": {"Vzz_1e21_V_per_m2": -2.64, "asymmetry": 0.56, "Vzz_axis": "along c", "isotope": "63Cu", "quadrupole_coupling_size_MHz": 14.1, "highest_NQR_line_MHz": 7.38}, "Zn": {"Vzz_1e21_V_per_m2": 3.59, "asymmetry": 0.36, "isotope": "67Zn", "quadrupole_coupling_size_MHz": 10.6, "highest_NQR_line_MHz": 3.1}}}, "structure": {"cell": {"a": 5.092, "b": 8.726, "c": 4.125}, "sites": [["Y", "2a", 0, 0, 0], ["Cu", "2c", 0.5, 0, 0.5], ["Cu", "4i", 0, 0.3369, 0], ["Zn", "4f", 0.25, 0.25, 0.5]], "relaxed_in": "r²SCAN", "starting_structure": "a guess, made by putting other elements into another crystal's structure, and relaxing or resizing it with learned potentials"}, "ground_state": {"method": "r²SCAN", "program": "dft", "energy_above_hull_meV_per_atom": 0, "magnetic_order": "none"}, "notes_on_the_results": {"notes": ["By Löwdin's projections, Cu1's d orbitals hold 9.79 electrons, and dxy + dx²−y² − (dxz + dyz)/2 − dz² is −0.01, with z along the axis of Vzz; Cu2's d orbitals hold 9.76 electrons, and dxy + dx²−y² − (dxz + dyz)/2 − dz² is 0.00, with z along the axis of Vzz. These counts move charge from anions to cations, so they compare only between sites with like neighbours, and to about 0.03 electron. A positive imbalance makes Vzz more positive, but uneven p orbitals, which aren't counted, often outweigh it.", "At Y and Zn, a coarser mesh of k-points may change the gradient by up to a quarter, or by 0.04 × 10²¹ V/m² where it is small."]}, "run_times": {"this_property": ["r²SCAN single point with electric field gradients (6 atoms, 4,352 k-points): 25 s on 16 vCPUs (AMD EPYC).", "r²SCAN single point with electric field gradients (6 atoms, 2,048 k-points): 55 s on 4 vCPUs (AMD EPYC).", "r²SCAN single point (6 atoms, 1,000 k-points): 39 s on 4 vCPUs (AMD EPYC).", "Together these used 13 vCPU-minutes."]}}